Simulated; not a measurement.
{"molecule": "HfOBr", "what": "How bromooxohafnium ionises, takes up an electron and breaks into ions, in the gas", "formula": "BrHfO", "about": "Each species is calculated as one molecule in vacuum, in its lowest form found. Molecules are chosen to fill series, and some have never been made.", "series": ["The ions of MOBr, in the gas", "The ions of Hf(O)X, in the gas", "The ions of HfOBrₙ, in the gas", "Ions by the loss of O from MOBr, in the gas", "Ions by the loss of O from Hf(O)X, in the gas", "Ions by the loss of O from HfOBrₙ, in the gas", "Ions by the loss of Br from MOBr, in the gas", "Ions by the loss of X from Hf(O)X, in the gas"], "method": {"program": "PySCF 2.15.1, with density fitting. Our own code converges most of its orbitals, by direct minimisation, moves the atoms, and does some of its sums in a faster order.", "structures": "Relaxed in ωB97X-D3(BJ) and def2-TZVP (def2-SVP on C and H past 12 atoms), with core potentials beyond Kr, and with diffuse s and p functions for an anion. Differences of its forces gave the harmonic vibrations. Hirshfeld's charges and spins rest on spherical, spin-restricted Hartree–Fock atoms in their ground configurations, with fractional fillings.", "search": "A neutral's shapes, conformers and spins were searched with the learned potential OrbMol-v2, and then with DFT. Each ion was relaxed in its likely spins, first in def2-SVP, from the neutral's structure, from forms that the potential proposed and, with up to 8 atoms, from stretched and bent ones. It's the lowest form that any start reached, even if its bonds changed. Other isomers weren't searched for, and may lie lower.", "energies": "Differences of single points on those structures, with all electrons and scalar relativity (X2C), in x2c-TZVPPall with diffuse s, p and d functions (on H, x2c-TZVPall with a diffuse s). Each electronic state is the lowest found in ωB97X-D3(BJ), and the other methods start from it. Open shells are unrestricted, and so is a singlet where that was found to lower it. The main method is ωB97M-V, whose VV10 term is added after convergence, and B2GP-PLYP is a double hybrid. Each species has the spin that is lowest in ωB97M-V, unless all three other functionals put another lower. PBE0, and r²SCAN more so, tend to spread a hole or an extra electron too widely, which makes such ions too stable. An anion counts only if it holds its electron, in ωB97M-V and at its own structure, since the energy of one that doesn't depends on the basis.", "CCSD(T)": "On BHandHLYP's determinant of the same state, in x2c-QZVPPall with diffuse s to f functions (on H, x2c-TZVPPall with diffuse s and p). The empty orbitals are cut to the natural ones with fillings over about 10⁻⁴, and MP2 adds the rest. The valence is correlated, with the outer core of groups 1 to 12 and the filled d shell of groups 13 and 14. It isn't extrapolated to a complete basis.", "shared_terms": "Every method's value includes the same spin–orbit shift, from two-component X2C with Boettger's screening, in a split-valence basis, with 30% exact and 70% non-collinear Slater exchange, whose spin part is scaled where a transition metal's spin would otherwise change. In tests that scaling itself lowered a state by up to 0.14 eV (2% of an ionisation energy), and which states had it isn't recorded. The shift can also miss much of a degenerate level's lowering, which matters most in small radicals of heavy metals. Adiabatic values and thresholds are for 0 K, with the same unscaled zero-point energies. Vertical ones have none. An affinity is positive where the anion lies below the neutral.", "neutrals_whose_search_was_refined_in_PBE0-D3(BJ)_in_dft": ["HfBr"]}, "checks_against_measurements": ["On 24 measured vertical ionisation energies of transition metals' compounds (d⁰ and d¹⁰ halides and oxides, metallocenes and two carbonyls), ωB97M-V is off by a mean of 0.22 eV (2.3%), which passes the limit of 5% that was set beforehand, as do its trends. It had no case like this one, so this counts as unchecked.", "On 23 measured adiabatic ionisation energies of transition metals' compounds (small oxides, carbonyls, Cp compounds and three monofluorides), ωB97M-V is off by a mean of 0.22 eV (2.9%), which passes the limit of 5% that was set beforehand, as do its trends. It had no case like this one, so this counts as unchecked.", "On 36 measured adiabatic electron affinities of transition metals' compounds (mostly oxides and carbonyls, with only two halides), ωB97M-V is off by a mean of 0.20 eV (9.8%), which passes the limit of 12% that was set beforehand, as do its trends. It had no case like this one, so this counts as unchecked.", "On 14 measured vertical detachment energies (two thirds of them of metal halides' closed-shell anions), ωB97M-V is off by a mean of 0.13 eV (2.7%), but that is too few to judge. It gave no value for 1 more. Its mean signed error is -2.0%, and its largest is 0.22 eV. Its differences between related molecules are 17% off, and 5 of the 5 that are clearly not zero have the right sign. The other methods' mean errors are PBE0-D3(BJ) 11.1% on 14, r²SCAN-D4 15.0% on 14, B2GP-PLYP-D3(BJ) 5.4% on 14, CCSD(T) 1.2% on 14.", "On 16 measured thresholds of dissociative ionisation (of halomethanes, three hydrides and three carbonyls), ωB97M-V is off by a mean of 0.25 eV (2.1%), which passes the limit of 3% that was set beforehand, as do its trends. It had no case like this one, so this counts as unchecked.", "Vertical affinities and the other thresholds have no check of their own."], "check_of_the_search": "120 of these molecules, of up to 25 atoms, were drawn at random and calculated again from other starts, with twice the search. Of 63 main-group ones, 59 kept their ionisation energies and adiabatic affinity within 0.05 eV (about 0.5% of an ionisation energy), and in 1 a value changed by over 0.2 eV or only one search found the ion. Of 57 with a transition metal, 54 kept their ionisation energies and adiabatic affinity within 0.05 eV (about 0.5% of an ionisation energy), and in none a value changed by over 0.2 eV or only one search found the ion.", "check_in_a_second_code": "Psi4 1.11 repeated ωB97M-V's single points for 56 small molecules drawn at random, from its own first guess and with no search for the electronic state. Of 99 adiabatic ionisation energies and affinities, 88 agree within 0.02 eV (about 0.2% of an ionisation energy, or 1% of an affinity), and 9 differ by over 0.1 eV. In 8 of those Psi4's total energies are the higher, as they would be if it stopped in a higher state. The median difference is 0.3 meV. ", "doubts": ["Some of these results are doubtful; see the notes after them."], "ionisation": {"vertical_ionisation_energy": {"eV": {"ωB97M-V": 7.69, "PBE0-D3(BJ)": 7.75, "r²SCAN-D4": 7.75, "B2GP-PLYP-D3(BJ)": 7.65, "CCSD(T)": 7.62}, "agreement": "They agree on its sign, and span 0.13 eV (2% of ωB97M-V's).", "of_which_eV": {"spin–orbit": 0.0}}, "adiabatic_ionisation_energy": {"eV": {"ωB97M-V": 7.57, "PBE0-D3(BJ)": 7.62, "r²SCAN-D4": 7.62, "B2GP-PLYP-D3(BJ)": 7.57, "CCSD(T)": 7.56}, "agreement": "They agree on its sign, and span 0.06 eV (1% of ωB97M-V's).", "of_which_eV": {"zero-point": 0.01, "spin–orbit": -0.01}}, "the_ion's_relaxation_from_the_neutral's_structure_in_ωB97M-V_eV": -0.12, "the_orbital_that_is_emptied_in_ωB97M-V": {"percent_on": {"Hf 6s": 62, "Hf 5d": 24, "beyond the free atoms' filled and partly filled shells": 10}, "rms_radius_Å": 1.8, "without_that_electron_it_is_a": "singlet"}}, "attachment": {"vertical_electron_affinity": {"eV": {"ωB97M-V": 1.96, "PBE0-D3(BJ)": 1.77, "r²SCAN-D4": 1.63, "B2GP-PLYP-D3(BJ)": 1.84, "CCSD(T)": 2.06}, "agreement": "They agree on its sign, and span 0.43 eV (22% of ωB97M-V's).", "of_which_eV": {"spin–orbit": 0.0}}, "adiabatic_electron_affinity": {"eV": {"ωB97M-V": 2.03, "PBE0-D3(BJ)": 1.82, "r²SCAN-D4": 1.67, "B2GP-PLYP-D3(BJ)": 1.93, "CCSD(T)": 2.16}, "agreement": "They agree on its sign, and span 0.49 eV (24% of ωB97M-V's).", "of_which_eV": {"zero-point": 0.01, "spin–orbit": -0.01}}, "anion's_vertical_detachment_energy": {"eV": {"ωB97M-V": 2.13, "PBE0-D3(BJ)": 1.94, "r²SCAN-D4": 1.79, "B2GP-PLYP-D3(BJ)": 2.0, "CCSD(T)": 2.22}, "agreement": "They agree on its sign, and span 0.43 eV (20% of ωB97M-V's).", "of_which_eV": {"spin–orbit": 0.0}}, "the_ion's_relaxation_from_the_neutral's_structure_in_ωB97M-V_eV": -0.08, "the_extra_electron's_orbital_in_the_relaxed_anion_in_ωB97M-V": {"percent_on": {"Hf 6s": 67, "Hf 5d": 17, "beyond the free atoms' filled and partly filled shells": 10}, "rms_radius_Å": 2.1, "without_that_electron_it_is_a": "doublet"}}, "breaking": {"a_threshold_is": "The least energy that an electron has to bring, for two parts at rest in their lowest forms. An ion can appear later than that, since no barrier or rate of breaking is calculated, and attachment happens only at the molecule's resonances, which aren't calculated either. A negative threshold means that the step gives out energy. To break a bond into neutrals or an ion pair, an electron usually has to excite the molecule first, which can take several eV more than the energy given. Only the breaks that are listed were calculated, and another, such as one within a ligand or the loss of H2 or HX, may need less.", "breaks": [{"parts": [{"species": "HfBr", "name": "hafnium monobromide", "spins": {"HfBr": "doublet", "HfBr⁺": "singlet", "HfBr⁻": "triplet"}, "in_ωB97M-V_eV": {"adiabatic ionisation energy": 6.93, "adiabatic electron affinity": 0.55}}, {"species": "O", "name": "oxygen atom", "spins": {"O": "triplet", "O⁺": "quartet", "O⁻": "doublet"}, "in_ωB97M-V_eV": {"adiabatic ionisation energy": 13.79, "adiabatic electron affinity": 1.47}}], "thresholds": [{"bond dissociation energy at 0 K": "HfOBr → HfBr + O", "eV": {"ωB97M-V": 7.36, "PBE0-D3(BJ)": 7.59, "r²SCAN-D4": 7.93, "B2GP-PLYP-D3(BJ)": 7.73, "CCSD(T)": 7.51}, "agreement": "They agree on its sign, and span 0.57 eV (8% of ωB97M-V's).", "of_which_eV": {"zero-point": -0.07, "spin–orbit": -0.18}}, {"dissociative ionisation": "e⁻ + HfOBr → HfBr⁺ + O + 2 e⁻", "eV": {"ωB97M-V": 14.29, "PBE0-D3(BJ)": 14.43, "r²SCAN-D4": 14.69, "B2GP-PLYP-D3(BJ)": 14.61, "CCSD(T)": 14.52}, "agreement": "They agree on its sign, and span 0.40 eV (3% of ωB97M-V's).", "of_which_eV": {"zero-point": -0.07, "spin–orbit": -0.06}, "dissociation_energy_of_HfOBr⁺_into_these_in_ωB97M-V_eV": 6.72}, {"dissociative ionisation": "e⁻ + HfOBr → HfBr + O⁺ + 2 e⁻", "eV": {"ωB97M-V": 21.15, "PBE0-D3(BJ)": 21.42, "r²SCAN-D4": 21.62, "B2GP-PLYP-D3(BJ)": 21.37, "CCSD(T)": 21.01}, "agreement": "They agree on its sign, and span 0.61 eV (3% of ωB97M-V's).", "of_which_eV": {"zero-point": -0.07, "spin–orbit": -0.18}, "dissociation_energy_of_HfOBr⁺_into_these_in_ωB97M-V_eV": 13.58}, {"dissociative attachment": "e⁻ + HfOBr → HfBr⁻ + O", "eV": {"ωB97M-V": 6.81, "PBE0-D3(BJ)": 6.88, "r²SCAN-D4": 7.15, "B2GP-PLYP-D3(BJ)": 7.15, "CCSD(T)": 6.92}, "agreement": "They agree on its sign, and span 0.34 eV (5% of ωB97M-V's).", "of_which_eV": {"zero-point": -0.07, "spin–orbit": -0.11}, "dissociation_energy_of_HfOBr⁻_into_these_in_ωB97M-V_eV": 8.84}, {"dissociative attachment": "e⁻ + HfOBr → HfBr + O⁻", "eV": {"ωB97M-V": 5.89, "PBE0-D3(BJ)": 6.22, "r²SCAN-D4": 6.45, "B2GP-PLYP-D3(BJ)": 6.35, "CCSD(T)": 6.12}, "agreement": "They agree on its sign, and span 0.56 eV (10% of ωB97M-V's).", "of_which_eV": {"zero-point": -0.07, "spin–orbit": -0.18}, "dissociation_energy_of_HfOBr⁻_into_these_in_ωB97M-V_eV": 7.92}, {"ion pair": "e⁻ + HfOBr → HfBr⁺ + O⁻ + e⁻", "eV": {"ωB97M-V": 12.82, "PBE0-D3(BJ)": 13.06, "r²SCAN-D4": 13.2, "B2GP-PLYP-D3(BJ)": 13.24, "CCSD(T)": 13.13}, "agreement": "They agree on its sign, and span 0.42 eV (3% of ωB97M-V's).", "of_which_eV": {"zero-point": -0.07, "spin–orbit": -0.07}}]}, {"parts": [{"species": "HfO", "name": "hafnium monoxide", "spins": {"HfO": "singlet", "HfO⁺": "doublet", "HfO⁻": "doublet"}, "in_ωB97M-V_eV": {"adiabatic ionisation energy": 7.98, "adiabatic electron affinity": 0.52}}, {"species": "Br", "name": "bromine atom", "spins": {"Br": "doublet", "Br⁺": "triplet", "Br⁻": "singlet"}, "in_ωB97M-V_eV": {"adiabatic ionisation energy": 11.71, "adiabatic electron affinity": 3.23}}], "thresholds": [{"bond dissociation energy at 0 K": "HfOBr → HfO + Br", "eV": {"ωB97M-V": 3.43, "PBE0-D3(BJ)": 3.77, "r²SCAN-D4": 4.12, "B2GP-PLYP-D3(BJ)": 3.65, "CCSD(T)": 3.45}, "agreement": "They agree on its sign, and span 0.69 eV (20% of ωB97M-V's).", "of_which_eV": {"zero-point": -0.02, "spin–orbit": -0.11}}, {"dissociative ionisation": "e⁻ + HfOBr → HfO⁺ + Br + 2 e⁻", "eV": {"ωB97M-V": 11.41, "PBE0-D3(BJ)": 11.5, "r²SCAN-D4": 11.72, "B2GP-PLYP-D3(BJ)": 11.42, "CCSD(T)": 11.31}, "agreement": "They agree on its sign, and span 0.41 eV (4% of ωB97M-V's).", "of_which_eV": {"zero-point": -0.02, "spin–orbit": -0.12}, "dissociation_energy_of_HfOBr⁺_into_these_in_ωB97M-V_eV": 3.84}, {"dissociative ionisation": "e⁻ + HfOBr → HfO + Br⁺ + 2 e⁻", "eV": {"ωB97M-V": 15.14, "PBE0-D3(BJ)": 15.52, "r²SCAN-D4": 15.94, "B2GP-PLYP-D3(BJ)": 15.32, "CCSD(T)": 15.12}, "agreement": "They agree on its sign, and span 0.82 eV (5% of ωB97M-V's).", "of_which_eV": {"zero-point": -0.02, "spin–orbit": -0.17}, "dissociation_energy_of_HfOBr⁺_into_these_in_ωB97M-V_eV": 7.57}, {"dissociative attachment": "e⁻ + HfOBr → HfO⁻ + Br", "eV": {"ωB97M-V": 2.9, "PBE0-D3(BJ)": 3.07, "r²SCAN-D4": 3.14, "B2GP-PLYP-D3(BJ)": 3.19, "CCSD(T)": 2.86}, "agreement": "They agree on its sign, and span 0.33 eV (11% of ωB97M-V's).", "of_which_eV": {"zero-point": -0.03, "spin–orbit": -0.31}, "dissociation_energy_of_HfOBr⁻_into_these_in_ωB97M-V_eV": 4.93}, {"dissociative attachment": "e⁻ + HfOBr → HfO + Br⁻", "eV": {"ωB97M-V": 0.2, "PBE0-D3(BJ)": 0.51, "r²SCAN-D4": 0.8, "B2GP-PLYP-D3(BJ)": 0.41, "CCSD(T)": 0.19}, "agreement": "They agree on its sign, and span 0.61 eV (305% of ωB97M-V's).", "of_which_eV": {"zero-point": -0.02, "spin–orbit": 0.04}, "dissociation_energy_of_HfOBr⁻_into_these_in_ωB97M-V_eV": 2.23}, {"ion pair": "e⁻ + HfOBr → HfO⁺ + Br⁻ + e⁻", "eV": {"ωB97M-V": 8.18, "PBE0-D3(BJ)": 8.24, "r²SCAN-D4": 8.39, "B2GP-PLYP-D3(BJ)": 8.19, "CCSD(T)": 8.05}, "agreement": "They agree on its sign, and span 0.34 eV (4% of ωB97M-V's).", "of_which_eV": {"zero-point": -0.02, "spin–orbit": 0.04}}]}], "notes": ["In ωB97M-V the lowest dissociative ionisation here is e⁻ + HfOBr → HfO⁺ + Br + 2 e⁻, at 11.41 eV. It's the lowest in the other methods too.", "In ωB97M-V the lowest dissociative attachment here is e⁻ + HfOBr → HfO + Br⁻, at 0.20 eV. It's the lowest in the other methods too."]}, "structures": [{"species": "HfOBr", "spin": "doublet", "⟨S²⟩_in_ωB97M-V": 0.75, "starts_relaxed": {"by the learned potential": 8, "by DFT": 5}, "in_ωB97X-D3(BJ)": {"parts": [{"part": "Hf", "count": 1, "Hirshfeld_charge_e": 0.69, "Hirshfeld_spin": 0.96}, {"part": "O", "count": 1, "distances_Å": {"Hf–O": 1.735}, "Hirshfeld_charge_e": -0.48, "Hirshfeld_spin": 0.0}, {"part": "Br", "count": 1, "distances_Å": {"Hf–Br": 2.498}, "Hirshfeld_charge_e": -0.2, "Hirshfeld_spin": 0.03}], "angles_degrees": {"Br–Hf–O": [113]}, "zero_point_energy_eV": 0.086, "harmonic_wavenumbers_cm⁻¹": "143 263 976", "atoms_Å": "Hf 0.000 0.000 0.000; O 1.641 0.461 -0.324; Br -1.630 0.879 -1.677"}}, {"species": "HfOBr⁺", "spin": "singlet", "spins_relaxed": ["singlet", "triplet"], "starts_relaxed": {"by the learned potential": 40, "by DFT": 10}, "in_ωB97X-D3(BJ)": {"parts": [{"part": "Hf", "count": 1, "Hirshfeld_charge_e": 1.37}, {"part": "O", "count": 1, "distances_Å": {"Hf–O": 1.701}, "Hirshfeld_charge_e": -0.37}, {"part": "Br", "count": 1, "distances_Å": {"Hf–Br": 2.414}, "Hirshfeld_charge_e": 0.0}], "angles_degrees": {"Br–Hf–O": [108]}, "zero_point_energy_eV": 0.094, "harmonic_wavenumbers_cm⁻¹": "177 309 1037", "atoms_Å": "Hf 0.000 0.000 0.000; O 1.564 0.521 -0.423; Br -1.542 0.832 -1.661"}}, {"species": "HfOBr⁻", "spin": "singlet", "spins_relaxed": ["singlet", "triplet"], "starts_relaxed": {"by the learned potential": 40, "by DFT": 10}, "in_ωB97X-D3(BJ)": {"parts": [{"part": "Hf", "count": 1, "Hirshfeld_charge_e": -0.05}, {"part": "O", "count": 1, "distances_Å": {"Hf–O": 1.765}, "Hirshfeld_charge_e": -0.57}, {"part": "Br", "count": 1, "distances_Å": {"Hf–Br": 2.602}, "Hirshfeld_charge_e": -0.38}], "angles_degrees": {"Br–Hf–O": [118]}, "zero_point_energy_eV": 0.077, "harmonic_wavenumbers_cm⁻¹": "113 209 915", "atoms_Å": "Hf 0.000 0.000 0.000; O 1.706 0.369 -0.262; Br -1.723 0.833 -1.763"}}], "notes_on_the_results": {"doubts": ["The spin–orbit shift, which is only rough for a transition metal's ions, is 0.31 eV for e⁻ + HfOBr → HfO⁻ + Br.", "In the reference determinant of B2GP-PLYP-D3(BJ), HfBr is a mixture of spins (⟨S²⟩ is 0.94, against 0.75 for a pure doublet), which makes B2GP-PLYP-D3(BJ) less sure.", "In ωB97M-V, HfBr⁺ is a mixture of spins (⟨S²⟩ is 0.40, against 0.00 for a pure singlet), and no energy is corrected for that."]}, "run_times": ["search over shapes, conformers and spins, with the learned potential OrbMol-v2, 2 runs (2 to 3 atoms): 10 to 13 s each on 4 vCPUs (AMD EPYC).", "ωB97X-D3(BJ) relaxations of a neutral species, with its vibrations, and its single points in four functionals and with spin–orbit coupling, and its ions at that structure, its Hartree–Fock orbitals and its dipole in small fields, in PySCF, 5 runs (1 to 3 atoms): 18 to 513 s each on 4 vCPUs (AMD EPYC, Intel Xeon).", "CCSD(T) in a quadruple-zeta basis, in PySCF, 3 runs (3 atoms): 99 to 411 s each on 8 vCPUs (AMD EPYC).", "search over the ions' shapes, conformers and spins, with the learned potential OrbMol-v2 (3 atoms): 21 s on 4 vCPUs (AMD EPYC).", "ωB97X-D3(BJ) relaxations of a cation, with its vibrations, and its single points in four functionals and with spin–orbit coupling, in PySCF, 5 runs (1 to 3 atoms): 7 to 283 s each on 4 vCPUs (AMD EPYC).", "ωB97X-D3(BJ) relaxations of an anion, with its vibrations, and its single points in four functionals and with spin–orbit coupling, in PySCF, 5 runs (1 to 3 atoms): 10 to 559 s each on 4 vCPUs (AMD EPYC).", "CCSD(T) in a quadruple-zeta basis, in PySCF, 12 runs (1 to 2 atoms): 5 to 245 s each on 4 vCPUs (AMD EPYC)."]}